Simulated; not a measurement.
{"title": "Selective deposition: binding and first reactions of CoCp₂ [bis(cyclopentadienyl)cobalt] on a disordered RuO₂ layer on Ru(0001), with 3.8 OH per nm² (a model of ruthenium's native oxide)", "notation": "A star marks what is bound to the surface. Cp is cyclopentadienyl.", "series": [{"series": "Selective deposition: CoCp₂ [bis(cyclopentadienyl)cobalt] on each surface", "what_changes": "the surface"}, {"series": "Selective deposition: each precursor on a disordered RuO₂ layer on Ru(0001), with 3.8 OH per nm² (a model of ruthenium's native oxide)", "what_changes": "the precursor"}], "method": {"slab": "The slab has 3 atomic layers of the metal, of which the lowest is held at the bulk's places, under 16 formula units of RuO₂ that a learned potential cooled from 1400 K. r²SCAN+rVV10 chose the places of three split water molecules, and then relaxed shaken forms and the potential's annealed ones, until 60 further shakes gained under 0.02 eV. For this record DFT relaxed all but the 25 held atoms of the slab's 132 (Ru₉₁H₆O₃₅), in a periodic cell of 13.49 by 13.49 Å at 120° (1.57 nm²) that is 30 Å high.", "dft": "Plane-wave PAW DFT in our DFT code, with a cutoff of 540 eV (around which the plane waves fade out), the single k-point (0.25, 0.25), Gaussian smearing of 0.2 eV and a dipole correction. Each gas is one molecule in a box, at the same cutoff. Structures were converged on r²SCAN+rVV10's own forces, to 0.03 eV/Å unless a doubt says otherwise, by our optimiser, in which a learned potential only chooses the next point. Each energy is then a single point with a search for lower electronic states, magnetic ones included. The values in optB88-vdW, rev-vdW-DF2 and RPBE are such single points on r²SCAN+rVV10's structures, and not those methods' own minima or saddles. RPBE has no dispersion term, so can put a state that dispersion binds, as it does a large adsorbed molecule, far too high.", "search_for_poses": "Poses of the whole molecule were proposed by the learned potential PET-MAD-S 1.6.0, the learned potential PET-OMat-S 1.0.0 and another learned potential, from 320 starts and by brief heating. DFT relaxed 7 of the lowest. The bound state is the lowest that stayed whole, of those and of the reactions' own starts, and a lower one may exist.", "search_for_reactions": "The sorts of reaction were chosen by rule, from the molecule's groups and the face's sites. Each was searched with the potential PET-MAD (PET-MAD-S 1.6, learned from r²SCAN without spin), with D3(BJ) added, from many docked starts at a few sites of each kind and from the lowest poses, by climbing from half-made bonds and by driving them. DFT followed the likeliest paths of the likeliest sorts, going by their tops and by how firmly their products are held. A product is its own path's, and a lower one may lie at another site. A saddle has a negative curvature in DFT, and was followed down on both sides. No barrier was searched for between the gas, the bound state and a path's own start. A lower path, or another reaction altogether, may exist.", "warnings": "The optimiser's points go through the program's interface for dynamics, which can warn of a trajectory's energy whenever the search jumps to an unrelated structure. A real change of electronic state at a given structure shows against its single point, and is then listed as a doubt.", "states": "All of these are r²SCAN+rVV10's, unless a key names another method. An atom's number is its place in the cell, and a bonded neighbour is any atom within about 1.3 times the sum of the covalent radii, which at a saddle can be a mere contact. Energies count from the surface before the step, with any arriving gas far away. An imaginary wavenumber is from DFT's curvature along a direction that the optimiser's model gave, so its size is a lower limit. Atoms' moments are Hirshfeld's. Where a molecule has no bound empty level, its LUMO is a state of its box. A d band's centre is taken from 10 eV below the Fermi level to 5 eV above. The dipole is the whole cell's, and is positive where its positive end is on top. Lists of vibrations hold the other atoms still, and so can give a smaller imaginary one. Positions are those of the molecule and the atoms that hold it, with the vacuum along +z."}, "known_errors": ["This method's transition states missed our check against measurements: r²SCAN+rVV10 put 18 of 19, mostly of small molecules on silicon and metals, lower against the gas than experiments do, and was off by 0.38 eV on average (76% of their mean size, or 3.7 decades in a rate at 250 °C), and rev-vdW-DF2 by 0.30 eV (59%). A second check judged r²SCAN+rVV10's mean errors by pass marks that we fixed beforehand. Its measurements are mostly of small molecules, and its desorptions mostly of weakly bound ones, near 200 K. The 55 free-energy barriers to desorption from metals were 22% off, mostly too high, which passes, but is no better than guessing one value for all (rev-vdW-DF2 was 30% off, mostly too low, and misses). Without Au and Ag r²SCAN+rVV10's error is 32%, which would miss. The 31 on bare oxides and graphite were 18% off, which passes (rev-vdW-DF2 was 29% off, and misses). The 20 prefactors of desorption were 1.5 decades off, mostly too high, which only just passes, but is no better than guessing one value for all. The 16 free-energy barriers to a first reaction on metals were 26% off, mostly too low, which misses (rev-vdW-DF2 was 26% off, mostly too low, and misses). The 14 free-energy barriers to a layer's decomposition on metals were 51% off, mostly too high, which misses, and is no better than guessing one value for all (rev-vdW-DF2 was 50% off, and misses). The worst was four times too high, in a perfect layer that left its fragments no free site, and 3 more layers gave no value. The 10 chances that a precursor reacts at a collision were 4.2 decades off, too high in 8, which misses, and is no better than guessing one value for all (rev-vdW-DF2 was 4.0 decades off, too high in 8, and misses). About half of those references are our estimates from the dose that saturates a face, whereas the calculation is for its best site. The 12 chances that H₂ or CH₄ reacts at a collision with a metal were 1.6 decades off, too high in 12, which passes (rev-vdW-DF2 was 1.0 decades off, too high in 10, and passes). The 43 full layers' densities were 27% off, which misses. On metals the outcome was right for 42 of 43 molecules that react on heating, and 18 of 27 that leave whole, which misses. Another 5 of its slowest cases hadn't ended. No rate was checked for a precursor of Mo, Ru or Hf, on a native oxide, or for any precursor on a layer.", "In r²SCAN+rVV10, 39 bound states moved by 0.02 eV on average (1% of the binding), and by 0.2 eV at most. The tops of 34 fastest reactions moved by 0.11 eV (11% of the barrier): four were lower by 0.1 to 0.5 eV, and three were higher, the worst by 0.8 and 1.2 eV. Once a slower reaction's top fell by 0.5 eV, which made it the fastest. Both searches share their potentials and their rules for sites, so they can miss the same path.", "Four cases with cobalt's spin, three of them on its oxide, were repeated in VASP as r²SCAN+rVV10 single points. Of their 14 energies, 12 agree within 0.03 eV (by 1% of their mean size, on average). The other two are 0.4 and 1.1 eV higher in VASP (32% and 24%), which kept another spin in the first, and probably another electronic state in the second. Two repeats on the metal didn't finish.", "Outside the rates, energies are electronic ones, extrapolated to no smearing, with no zero-point, thermal or entropy terms and no spin–orbit coupling. They hold for this slab and coverage, and the slab's size wasn't varied for this case.", "The face is one ideal slab, without steps, defects or impurities other than any that its description names, and it carries one such molecule in each cell.", "These are calculated steps on ideal slabs, and no forecast of whether or where a film grows, even where the methods agree. A rule that we built on such steps called 22 of 50 published cases of selective deposition rightly (44%), where always saying “no selectivity” gets 25."], "doubts": ["Some of these results are doubtful; see the notes after them."], "binding": {"value": {"quantity": "adsorption energy, which is negative where it binds. With its sign turned it's the barrier to desorption, if none lies in the way of adsorption", "eV": {"r²SCAN+rVV10": -2.33, "optB88-vdW": -2.39, "rev-vdW-DF2": -2.16, "RPBE": -0.78}, "agreement": "The slab's 3 methods with dispersion agree on the sign, and span 0.23 eV, or 10% of r²SCAN+rVV10's value. RPBE, without dispersion, has the same sign as r²SCAN+rVV10."}, "relaxed_poses_above_the_lowest_in_r²SCAN+rVV10_eV": "0.00, 0.00, 0.01, 0.09, 0.23, 0.24, 0.46. These are the relaxations' own energies, before any search for a lower magnetic state.", "held_by": "its charge, as an ion, with no bond or hydrogen bond, going by distances", "shortest_distances_Å": {"its H to the face's O": 2.17}, "states": {"the surface alone": {"bonded_neighbours_Å": {"Ru88": "O120 1.92, O98 1.94, O119 2.02, O92 2.08, O127 2.12, Ru55 2.67, Ru56 2.75, Ru51 2.80", "O119": "Ru109 1.95, Ru94 1.98, Ru88 2.02"}, "bader_charges_e": {"Ru88": 1.38, "O119": -0.94}, "moments_muB": {"cell": -3.83, "Ru88": -0.72, "O119": -0.03}, "work_function_eV": 5.54, "d_band_centres_from_the_fermi_level_eV": {"Ru88": -1.61}, "cell's_moment_by_method_muB": {"r²SCAN+rVV10": 3.8, "rev-vdW-DF2": 0.0, "optB88-vdW": 0.0, "RPBE": 0.4}, "dipole_e_Å": -0.24}, "the free molecule": {"bonded_neighbours_Å": {"Co133": "10 C at 2.06 to 2.12", "H142": "C137 1.08", "H152": "C147 1.08"}, "bader_charges_e": {"Co133": 0.78, "H142": 0.04, "H152": 0.04}, "moments_muB": {"molecule": 1.0, "Co133": 0.81}, "homo_lumo_gap_eV": {"r²SCAN+rVV10": 0.87}}, "the bound molecule": {"bonded_neighbours_Å": {"Ru88": "O120 1.92, O98 1.96, O119 2.02, O92 2.08, O127 2.21, Ru55 2.64, Ru56 2.73, Ru51 2.74", "O119": "Ru109 1.97, Ru94 1.99, Ru88 2.02", "Co133": "10 C at 2.01 to 2.04", "H142": "C137 1.08", "H152": "C147 1.08"}, "bader_charges_e": {"Ru88": 1.29, "O119": -0.98, "Co133": 0.81, "H142": 0.15, "H152": 0.13, "sum over the atoms from the gas": 0.92}, "moments_muB": {"cell": -3.51, "Ru88": -0.72, "O119": -0.03, "Co133": 0.0, "H142": 0.0, "H152": 0.0}, "work_function_eV": 3.56, "dipole_e_Å": 1.49}}, "vibrations": {"method": "r²SCAN+rVV10, harmonic, with imaginary wavenumbers written as negative", "moving_atoms": "C10H10CoO", "zero_point_energy_less_the_reactants_eV": 0.17, "wavenumbers_per_cm": [3246, 3245, 3240, 3236, 3231, 3225, 3220, 3218, 3208, 3204, 1445, 1443, 1441, 1439, 1390, 1389, 1365, 1364, 1279, 1277, 1139, 1135, 1088, 1079, 1073, 1064, 1031, 1026, 1023, 1018, 974, 958, 945, 941, 906, 899, 887, 874, 867, 865, 864, 855, 839, 833, 607, 602, 600, 591, 575, 502, 470, 467, 449, 386, 379, 333, 323, 179, 172, 89, 86, 68, 54, 37, 29, 17]}, "positions_Å": "Ru88 -3.91 11.51 12.30; Ru94 -6.94 11.37 12.38; Ru109 -6.65 8.93 12.25; O119 -5.37 10.26 12.92; Co133 -4.10 12.04 16.95; C134 -4.58 10.58 18.25; C135 -3.19 10.54 17.96; C136 -3.03 10.35 16.56; C137 -4.33 10.27 15.98; C138 -5.29 10.41 17.03; H139 -5.03 10.76 19.22; H140 -2.39 10.68 18.67; H141 -2.11 10.32 16.00; H142 -4.57 10.18 14.93; H143 -6.36 10.44 16.89; C144 -4.71 13.76 17.79; C145 -3.30 13.79 17.58; C146 -3.07 13.63 16.18; C147 -4.33 13.49 15.54; C148 -5.35 13.57 16.53; H149 -5.21 13.82 18.75; H150 -2.54 13.89 18.33; H151 -2.10 13.60 15.70; H152 -4.52 13.32 14.49; H153 -6.40 13.45 16.34"}, "notes_on_the_binding": ["In optB88-vdW the atoms' moments differ much from r²SCAN+rVV10's in the surface alone and the bound molecule.", "In rev-vdW-DF2 the atoms' moments differ much from r²SCAN+rVV10's in the surface alone and the bound molecule.", "In RPBE the atoms' moments differ much from r²SCAN+rVV10's in the surface alone and the bound molecule."], "reactions": [{"sort": "scission of one of its C–H bonds", "equation": "CoCp₂ → C₁₀H₉Co* + H*, by C–H scission, and then H₂O leaves to the gas, taking the face's OH with it", "reacting_bonds": {"where_the_path's_search_began": "at a C bonded to two C, one Co and one H, with the molecule's H brought to an OH bonded to one Ru, and its C to a Ru atom bonded to four O and one Ru", "bonds_to_form": ["H140–O124"], "bonds_to_break": ["C135–H140"], "pairs_that_the_search_drew_together": ["C135–Ru79"]}, "outcome": "One saddle was found on the path. The by-product was then taken away and the rest relaxed by DFT, with no saddle for its leaving searched for.", "doubts": ["Some of these results are doubtful; see the notes after them."], "values": [{"quantity": "barrier, from the bound molecule to the highest saddle", "eV": {"r²SCAN+rVV10": 1.34, "optB88-vdW": 1.47, "rev-vdW-DF2": 1.35, "RPBE": 1.7}, "agreement": "The slab's 3 methods with dispersion span 0.13 eV, or 10% of r²SCAN+rVV10's value."}, {"quantity": "energy of the highest saddle, from the reactants apart", "eV": {"r²SCAN+rVV10": -0.99, "optB88-vdW": -0.91, "rev-vdW-DF2": -0.8, "RPBE": 0.92}, "agreement": "The slab's 3 methods with dispersion agree on the sign, and span 0.19 eV, or 19% of r²SCAN+rVV10's value. RPBE, without dispersion, has the opposite sign to r²SCAN+rVV10."}, {"quantity": "reaction energy with all the products on the surface, from the reactants apart"}, {"quantity": "reaction energy with the by-product in the gas, from the reactants apart", "eV": {"r²SCAN+rVV10": -1.26, "optB88-vdW": -1.13, "rev-vdW-DF2": -1.08, "RPBE": 0.51}, "agreement": "The slab's 3 methods with dispersion agree on the sign, and span 0.18 eV, or 14% of r²SCAN+rVV10's value. RPBE, without dispersion, has the opposite sign to r²SCAN+rVV10."}, {"quantity": "desorption energy of the by-product, which includes the surface's relaxation afterwards, with no barrier searched for"}], "notes": ["In optB88-vdW the atoms' moments differ much from r²SCAN+rVV10's in the surface before the step, the path's start, the saddle, the path's end and the product without its by-product.", "In rev-vdW-DF2 the atoms' moments differ much from r²SCAN+rVV10's in the surface before the step, the path's start, the saddle, the path's end and the product without its by-product.", "In RPBE the atoms' moments differ much from r²SCAN+rVV10's in the surface before the step, the path's start, the saddle, the path's end and the product without its by-product."], "states": [{"state": "the path's start", "is": "a minimum", "energy_eV": -2.32, "lengths_Å": {"H140–O124": 2.3, "C135–H140": 1.08, "C135–Ru79": 3.75}, "bonded_neighbours_Å": {"Ru79": "O107 1.81, O105 1.90, O120 2.01, O86 2.01, Ru62 2.57, Ru57 2.66, Ru63 3.05", "O124": "H125 0.97, Ru100 1.93", "C135": "H140 1.08, C134 1.43, C136 1.43, Co133 2.03", "H140": "C135 1.08"}, "bader_charges_e": {"Ru79": 1.31, "O124": -1.04, "C135": -0.1, "H140": 0.17, "sum over the atoms from the gas": 0.9}, "moments_muB": {"cell": -3.67, "Ru79": 0.34, "O124": -0.12, "C135": 0.0, "H140": 0.0}, "work_function_eV": 3.6, "dipole_e_Å": 1.45}, {"state": "the saddle", "is": "a saddle", "energy_eV": -0.99, "lengths_Å": {"H140–O124": 1.19, "C135–H140": 1.44, "C135–Ru79": 2.68}, "angles_deg": {"C135–H140–O124": 160}, "imaginary_wavenumber_per_cm": 1044, "bonded_neighbours_Å": {"Ru79": "O107 1.86, O105 1.93, O120 1.99, O86 2.03, Ru57 2.64, Ru62 2.65, Ru63 3.12", "O124": "H125 0.98, H140 1.19, Ru100 2.07", "C135": "C136 1.44, C134 1.45, Co133 2.06", "H140": "O124 1.19"}, "bader_charges_e": {"Ru79": 1.3, "O124": -1.14, "C135": -0.3, "H140": 0.51, "sum over the atoms from the gas": 0.85}, "moments_muB": {"cell": -3.01, "Ru79": 0.37, "O124": -0.01, "C135": 0.0, "H140": 0.0}, "work_function_eV": 3.86, "other_bonds_since_the_reactants": "O87–Ru121 parted"}, {"state": "the path's end", "is": "a minimum", "energy_eV": -1.54, "lengths_Å": {"H140–O124": 0.97, "C135–H140": 2.23, "C135–Ru79": 2.15}, "bonded_neighbours_Å": {"Ru79": "O107 1.90, O105 1.92, O120 1.97, O86 2.07, C135 2.15, Ru57 2.76, Ru62 2.82", "O124": "H140 0.97, H125 1.00, Ru100 2.13", "C135": "C136 1.44, C134 1.45, Ru79 2.15, Co133 2.16", "H140": "O124 0.97"}, "bader_charges_e": {"Ru79": 1.39, "O124": -1.17, "C135": -0.24, "H140": 0.6, "sum over the atoms from the gas": 0.99}, "moments_muB": {"cell": -2.17, "Ru79": 0.44, "O124": 0.0, "C135": -0.01, "H140": 0.0}, "work_function_eV": 3.89, "dipole_e_Å": 1.19, "other_bonds_since_the_reactants": "O87–Ru121 parted"}, {"state": "the product without its by-product", "bonded_neighbours_Å": {"Ru79": "O105 1.94, O120 1.98, O107 1.98, O86 2.06, C135 2.08, Ru57 2.85, Ru62 2.92", "C135": "C136 1.43, C134 1.45, Ru79 2.08, Co133 2.12"}, "bader_charges_e": {"Ru79": 1.34, "C135": -0.18}, "moments_muB": {"cell": -3.69, "Ru79": -0.04, "C135": 0.0}, "work_function_eV": 4.02, "dipole_e_Å": 1.09}], "vibrations_at_its_top": {"method": "r²SCAN+rVV10, harmonic, with imaginary wavenumbers written as negative", "moving_atoms": "C10H11CoO2", "zero_point_energy_less_the_reactants_eV": 0.04, "wavenumbers_per_cm": [3551, 3262, 3242, 3235, 3228, 3226, 3221, 3214, 3199, 3193, 1617, 1446, 1440, 1436, 1393, 1379, 1374, 1348, 1314, 1307, 1277, 1208, 1135, 1125, 1082, 1073, 1067, 1042, 1037, 1026, 1019, 971, 967, 935, 928, 922, 907, 883, 867, 863, 859, 856, 840, 837, 833, 675, 673, 628, 605, 602, 591, 519, 498, 481, 470, 434, 422, 394, 375, 327, 249, 242, 211, 180, 155, 104, 82, 68, 57, 49, 20, -1043]}, "positions_Å": {"the saddle": "Ru57 2.60 3.17 10.22; Ru62 5.45 3.06 10.14; Ru63 4.10 5.45 10.16; Ru79 4.08 3.28 12.40; O86 4.09 5.32 12.37; Ru100 5.71 6.06 13.41; O105 2.17 3.47 12.15; O107 5.75 2.87 13.10; O120 3.99 1.33 12.04; O124 5.53 4.70 14.96; H125 6.38 4.22 14.96; Co133 3.40 2.51 16.97; C134 4.88 1.83 15.78; C135 3.97 2.63 15.00; C136 2.69 1.99 15.16; C137 2.82 0.85 16.01; C138 4.18 0.75 16.41; H139 5.93 2.04 15.90; H140 4.69 3.87 14.83; H141 1.75 2.33 14.75; H142 2.01 0.19 16.30; H143 4.60 0.01 17.07; C144 4.26 3.74 18.33; C145 3.28 4.43 17.58; C146 2.03 3.77 17.75; C147 2.24 2.66 18.63; C148 3.62 2.64 18.99; H149 5.32 3.97 18.35; H150 3.47 5.26 16.91; H151 1.10 4.01 17.26; H152 1.50 1.94 18.92; H153 4.11 1.90 19.60", "the product without its by-product": "Ru57 2.63 3.20 10.21; Ru62 5.43 3.08 10.08; Ru79 4.08 3.22 12.66; O86 4.05 5.26 12.33; O105 2.22 3.43 12.17; O107 5.67 3.77 13.71; O120 3.96 1.34 12.08; Co133 3.90 2.89 16.61; C134 4.88 1.78 15.29; C135 3.79 2.40 14.55; C136 2.60 2.02 15.26; C137 2.94 1.15 16.33; C138 4.35 0.98 16.35; H139 5.94 1.90 15.07; H141 1.60 2.34 15.01; H142 2.23 0.71 17.03; H143 4.92 0.39 17.05; C144 5.30 4.22 17.25; C145 4.14 4.91 16.83; C146 3.04 4.44 17.60; C147 3.52 3.46 18.51; C148 4.93 3.32 18.30; H149 6.28 4.31 16.80; H150 4.10 5.63 16.02; H151 2.00 4.73 17.49; H152 2.93 2.89 19.21; H153 5.58 2.62 18.80"}, "notes_on_the_results": {"doubts": ["Its by-product was taken away and the rest relaxed. A short scan of any bond that held it met nothing harder than the reaction itself, but no saddle was searched for, so the rate is an upper limit."]}}, {"sort": "exchange of its C₅H₅ with the face's O–H", "equation": "O–H* + CoCp₂ → O–Co(C₅H₅)* + CpH", "reacting_bonds": {"where_the_path's_search_began": "at an O atom bonded to two Ru, with the proton of a neighbour, an OH bonded to two Ru", "bonds_to_form": ["H131–C144", "Co133–O111"], "bonds_to_break": ["O130–H131"], "bonds_free_to_break_or_stay": ["Co133–C144", "Co133–C145", "Co133–C146", "Co133–C147", "Co133–C148"]}, "outcome": "Two saddles were found on the path. The product has a lower form, which a learned potential found and DFT relaxed, and the way to it wasn't calculated.", "doubts": ["Its rate, and any one energy for its whole equation, let the by-product leave as the product takes its settled form, which has more bonds to the face. No barrier to that was searched for, so the rate is an upper limit."], "values": [{"quantity": "barrier, from the bound molecule to the highest saddle", "eV": {"r²SCAN+rVV10": 2.27, "optB88-vdW": 2.05, "rev-vdW-DF2": 2.12, "RPBE": 2.38}, "agreement": "The slab's 3 methods with dispersion span 0.22 eV, or 10% of r²SCAN+rVV10's value."}, {"quantity": "energy of the highest saddle, from the reactants apart", "eV": {"r²SCAN+rVV10": -0.06, "optB88-vdW": -0.34, "rev-vdW-DF2": -0.04, "RPBE": 1.6}, "agreement": "The slab's 3 methods with dispersion agree on the sign, and span 0.30 eV, about a value near zero. RPBE, without dispersion, has the opposite sign to r²SCAN+rVV10."}, {"quantity": "reaction energy with all the products on the surface, from the reactants apart"}, {"quantity": "reaction energy with the by-product in the gas, from the reactants apart", "eV": {"r²SCAN+rVV10": 0.91, "optB88-vdW": 0.75, "rev-vdW-DF2": 0.99}}, {"quantity": "the same, with the product in its settled form", "eV": {"r²SCAN+rVV10": 0.09, "optB88-vdW": -0.22, "rev-vdW-DF2": -0.04, "RPBE": 0.6}, "agreement": "The slab's 3 methods with dispersion disagree on the sign, and span 0.31 eV, about a value near zero. RPBE, without dispersion, has the same sign as r²SCAN+rVV10."}, {"quantity": "desorption energy of the by-product, which includes the surface's relaxation afterwards, with no barrier searched for"}], "notes": ["Where two minima follow each other on the path, the saddle between them wasn't located. They can differ in conformation or in bonding.", "In optB88-vdW the atoms' moments differ much from r²SCAN+rVV10's in the surface before the step, the path's start, saddle 1, saddle 2, the path's end, the surface after the step and the settled product.", "In rev-vdW-DF2 the atoms' moments differ much from r²SCAN+rVV10's in the surface before the step, the path's start, saddle 1, saddle 2, the path's end, the surface after the step and the settled product.", "In RPBE the atoms' moments differ much from r²SCAN+rVV10's in the surface before the step, the path's start, saddle 1, saddle 2, the path's end, the surface after the step and the settled product."], "states": [{"state": "saddle 2", "is": "a saddle", "energy_eV": -0.06, "lengths_Å": {"H131–C144": 1.27, "Co133–O111": 1.85, "O130–H131": 1.32, "Co133–C144": 3.04, "Co133–C145": 2.14, "Co133–C146": 2.3, "Co133–C147": 3.21, "Co133–C148": 3.57}, "angles_deg": {"O130–H131–C144": 171, "Co133–C144–H131": 73, "C144–Co133–O111": 75, "C145–Co133–O111": 98, "C146–Co133–O111": 88, "C147–Co133–O111": 65, "C148–Co133–O111": 61}, "imaginary_wavenumber_per_cm": 1006, "bonded_neighbours_Å": {"O111": "Co133 1.85, Ru91 1.93, Ru118 1.96", "O130": "Ru118 1.93, Ru94 2.00", "H131": "C144 1.27", "Co133": "O111 1.85, C136 2.04, C135 2.05, C134 2.11, C137 2.12, C138 2.13, C145 2.14, C146 2.30", "C144": "H149 1.09, H131 1.27, C148 1.45, C145 1.47", "C145": "H150 1.08, C146 1.42, C144 1.47, Co133 2.14", "C146": "H151 1.08, C145 1.42, C147 1.42, Co133 2.30", "C147": "H152 1.08, C148 1.37, C146 1.42", "C148": "H153 1.08, C147 1.37, C144 1.45"}, "bader_charges_e": {"O111": -0.93, "O130": -0.9, "H131": 0.38, "Co133": 0.86, "C144": -0.14, "C145": -0.14, "C146": -0.1, "C147": -0.01, "C148": -0.03}, "moments_muB": {"cell": -3.88, "O111": -0.03, "O130": -0.05, "H131": 0.0, "Co133": 0.79, "C144": 0.02, "C145": -0.01, "C146": -0.04, "C147": 0.03, "C148": -0.04}, "work_function_eV": 4.37, "dipole_e_Å": 0.78}, {"state": "the path's end", "is": "a minimum", "lengths_Å": {"H131–C144": 1.09, "Co133–O111": 1.85, "O130–H131": 1.95, "Co133–C144": 3.15, "Co133–C145": 2.1, "Co133–C146": 2.17, "Co133–C147": 3.12, "Co133–C148": 3.57}, "bonded_neighbours_Å": {"O111": "Co133 1.85, Ru91 1.91, Ru118 1.99", "O130": "Ru118 1.85, Ru94 1.95", "H131": "C144 1.09", "Co133": "O111 1.85, C136 2.03, C135 2.05, C145 2.10, C134 2.10, C137 2.11, C138 2.14, C146 2.17", "C144": "H131 1.09, H149 1.10, C148 1.49, C145 1.51", "C145": "H150 1.08, C146 1.41, C144 1.51, Co133 2.10", "C146": "H151 1.08, C145 1.41, C147 1.45, Co133 2.17", "C147": "H152 1.08, C148 1.35, C146 1.45", "C148": "H153 1.08, C147 1.35, C144 1.49"}, "bader_charges_e": {"O111": -0.93, "O130": -0.82, "H131": 0.12, "Co133": 0.84, "C144": 0.01, "C145": -0.12, "C146": -0.1, "C147": -0.01, "C148": -0.02}, "moments_muB": {"cell": -4.17, "O111": -0.03, "O130": -0.12, "H131": 0.0, "Co133": 0.41, "C144": 0.0, "C145": -0.01, "C146": 0.0, "C147": 0.0, "C148": -0.01}, "work_function_eV": 4.33, "dipole_e_Å": 0.82}, {"state": "the surface after the step", "is": "a minimum", "lengths_Å": {"Co133–O111": 1.83}, "bonded_neighbours_Å": {"O111": "Co133 1.83, Ru91 1.91, Ru118 2.02", "O130": "Ru118 1.88, Ru94 1.92", "Co133": "O111 1.83, C135 2.06, C136 2.09, C134 2.14, C137 2.15, C138 2.20"}, "bader_charges_e": {"O111": -0.95, "O130": -0.79, "Co133": 0.89}, "moments_muB": {"cell": -2.13, "O111": 0.02, "O130": 0.01, "Co133": 1.83}, "work_function_eV": 4.82, "cell's_moment_by_method_muB": {"r²SCAN+rVV10": 2.1, "rev-vdW-DF2": 1.7, "optB88-vdW": 1.7, "RPBE": 1.6}}, {"state": "the settled product", "bonded_neighbours_Å": {"O111": "Co133 1.87, Ru91 1.94, Ru118 1.98", "O130": "Ru118 1.85, Ru94 1.94", "Co133": "O111 1.87, O113 1.89, C138 2.03, C137 2.03, C135 2.04, C136 2.05, C134 2.05"}, "bader_charges_e": {"O111": -0.87, "O130": -0.77, "Co133": 0.87}, "moments_muB": {"cell": -3.89, "O111": -0.02, "O130": -0.02, "Co133": -0.04}, "work_function_eV": 4.73, "dipole_e_Å": 0.48}]}], "other_sorts_that_were_searched": [{"sort": "scission of its Co–C₅H₅ bond", "equation": "CoCp₂ → Co(C₅H₅)* + C₅H₅*", "outcome": "The potential ranked it behind those above, so DFT didn't follow it."}], "rates": {"about": "Rates are by transition-state theory, from each named method's energies on r²SCAN+rVV10's structures, with a value for each temperature. The spread is the range of the methods' logarithms. rev-vdW-DF2 and optB88-vdW are close kin, so their agreement shows little. Gases are ideal, with their translation, rigid rotation, symmetry number and spin. Calculated vibrations are r²SCAN+rVV10's harmonic ones, of the whole molecule and of the surface's light atoms that it engages. A small imaginary one counts as real, and any under 50 cm⁻¹ is raised to that. Every site is taken to cover 0.2 nm², to match the calculated one, to ignore its neighbours and to trap each molecule that strikes it while it's empty. Desorption follows from that by detailed balance. “At once” marks a constant over kT/h, about 10¹³ s⁻¹, where this theory fails and no spread is given. A reaction's rate is how fast an unreacted site is converted for good, if that were its only reaction. A product can fall back until its by-product leaves, or until a further step uses it up, which is assumed to take a second. Only the time that a site spends unreacted is counted, so a rate can exceed that step's. The rate includes the wait for a molecule, so it can't exceed the collisions, and methods that all reach that limit may still differ on the barrier. Tunnelling, other conformers and a weakly bound molecule's free gliding are left out, so the spread isn't the whole error. These are single steps on an ideal face, and not rates of growth.", "celsius": [150, 250, 350, 450], "gas_pressure_Pa": 10, "log10_collisions_with_a_site_per_second": [4.3, 4.2, 4.2, 4.2], "the_whole_molecule": {"vibrations": "calculated", "entropy_of_adsorption_J_per_mol_K_at_250_C_and_1_bar": -207, "desorption": {"log10_prefactor_per_second_at_250_C": 18.8, "log10_rate_constant_per_second": {"r²SCAN+rVV10": [-6.8, -1.9, 1.4, 3.8], "rev-vdW-DF2": [-4.7, -0.2, 2.8, 5.0], "optB88-vdW": [-7.5, -2.4, 1.0, 3.4], "spread": [2.8, 2.2, 1.8, 1.6]}}, "log10_share_of_sites_taken_if_it_did_not_react": {"r²SCAN+rVV10": [0.0, 0.0, 0.0, -0.2], "rev-vdW-DF2": [0.0, 0.0, 0.0, -0.9], "optB88-vdW": [0.0, 0.0, 0.0, -0.1], "spread": [0.0, 0.0, 0.0, 0.8]}}, "reactions": [{"equation": "CoCp₂ → C₁₀H₉Co* + H*, by C–H scission, and then H₂O leaves to the gas, taking the face's OH with it", "vibrations": "calculated", "over_its_transition_state_from_the_bound_molecule": {"log10_prefactor_per_second_at_250_C": 12.2, "log10_rate_constant_per_second": {"r²SCAN+rVV10": [-2.3, 2.3, 3.7], "rev-vdW-DF2": [-2.6, 0.2, 2.2, 3.6], "optB88-vdW": [-3.9, -0.9, 1.2, 2.7]}}, "log10_reverse_rate_constant_per_second": {"r²SCAN+rVV10": [8.5, 9.5, 10.2, 10.7], "rev-vdW-DF2": [9.6, 10.4, 10.9, 11.3], "optB88-vdW": [9.4, 10.3, 10.8, 11.2], "spread": [1.1, 0.9, 0.7, 0.6]}, "desorption_of_its_by_product": "at once", "log10_chance_that_a_colliding_molecule_reacts_before_it_leaves": {"r²SCAN+rVV10": [0.0, 0.0, -0.1], "rev-vdW-DF2": [0.0, -0.1, -0.7, -1.5], "optB88-vdW": [0.0, 0.0, -0.2, -0.8]}, "log10_rate_per_site_per_second_if_it_were_the_only_reaction": {"r²SCAN+rVV10": [-2.3, 2.3], "rev-vdW-DF2": [-2.6, 0.2, 2.1, 2.6], "optB88-vdW": [-3.9, -0.9, 1.2, 2.7]}}, {"equation": "O–H* + CoCp₂ → O–Co(C₅H₅)* + CpH", "vibrations": "calculated", "over_its_transition_state_from_the_bound_molecule": {"log10_prefactor_per_second_at_250_C": 13.2, "log10_rate_constant_per_second": {"r²SCAN+rVV10": [-11.7, -6.9, -3.7, -1.3], "rev-vdW-DF2": [-9.8, -5.4, -2.4, -0.3], "optB88-vdW": [-9.0, -4.8, -1.9, 0.2], "spread": [2.7, 2.1, 1.8, 1.5]}}, "log10_rate_per_site_per_second_if_it_were_the_only_reaction": {"r²SCAN+rVV10": [-11.7, -6.9, -3.7, -1.5], "rev-vdW-DF2": [-9.8, -5.4, -2.5, -1.2], "optB88-vdW": [-9.0, -4.8, -1.9, 0.1], "spread": [2.7, 2.1, 1.8, 1.6]}}]}, "notes_on_the_results": {"doubts": ["This is one patch of 1.6 nm², whose sites differ from each other and from other patches', and it has many forms of much the same energy. Its thickness and oxygen content were set, and not calculated. In r²SCAN+rVV10 some of its Ru have weak moments, which weren't checked against a measurement.", "The bound molecule is an ion, with a Bader charge of +0.9 e and no bond to the face. Its periodic images repel it, so a lone one would bind more strongly."]}, "run_times": ["placing of the adsorbate's starts, by geometry alone: 6 s on 4 vCPUs (Intel Xeon).", "relaxations with a learned potential, and not DFT, 2 runs (153 atoms): 3 to 50 s each on one shared H100.", "anneals by molecular dynamics, and relaxations with a learned potential, and not DFT, 4 runs (142 to 153 atoms): 47 to 62 s each on one shared H100.", "search for poses with the learned potential PET-MAD-S 1.6.0 and D3 (153 atoms): 2,073 s on 16 vCPUs (AMD EPYC).", "search for poses with the learned potential PET-OMat-S 1.0.0 and D3 (153 atoms): 1,657 s on 16 vCPUs (AMD EPYC).", "a run of our DFT code that needed more memory, 78 runs (132 to 153 atoms): 935 to 9,203 s each on 16 vCPUs (AMD EPYC, Intel Xeon).", "r²SCAN+rVV10 relaxation in our DFT code, with the learned potential PET-MAD choosing the steps, 8 runs (132 to 150 atoms): 624 to 4,546 s each on 32 vCPUs (AMD EPYC, Intel Xeon).", "r²SCAN+rVV10 single point in our DFT code, with a search for lower electronic states, 22 runs (132 to 153 atoms): 932 to 4,032 s each on 16 vCPUs (AMD EPYC, Intel Xeon).", "r²SCAN+rVV10 relaxation of a molecule in our DFT code, with the learned potential PET-MAD choosing the steps (21 atoms): 65 s on 16 vCPUs (AMD EPYC).", "r²SCAN+rVV10 single point of a molecule in our DFT code, with a search for lower electronic states (21 atoms): 63 s on 16 vCPUs (AMD EPYC).", "r²SCAN+rVV10 relaxation in our DFT code, with the learned potential PET-MAD choosing the steps, 7 runs (132 to 153 atoms): 66 to 117 s each on one H100.", "search for the step's paths with the learned potential PET-MAD and D3(BJ), 3 runs (153 atoms): 3,388 to 6,438 s each on 32 vCPUs (AMD EPYC).", "r²SCAN+rVV10 search for saddles and their ends in our DFT code, with the learned potential PET-MAD choosing the steps, 8 runs (153 atoms): 4,791 to 24,147 s each on 32 vCPUs (AMD EPYC, Intel Xeon).", "rev-vdW-DF2 single point of a molecule in our DFT code, with a search for lower electronic states (21 atoms): 27 s on 16 vCPUs (AMD EPYC).", "optB88-vdW single point of a molecule in our DFT code, with a search for lower electronic states (21 atoms): 67 s on 16 vCPUs (Intel Xeon).", "RPBE single point of a molecule in our DFT code, with a search for lower electronic states (21 atoms): 18 s on 16 vCPUs (AMD EPYC).", "rev-vdW-DF2 single point in our DFT code, with a search for lower electronic states, 4 runs (132 to 153 atoms): 687 to 1,904 s each on 16 vCPUs (AMD EPYC, Intel Xeon).", "optB88-vdW single point in our DFT code, with a search for lower electronic states, 4 runs (132 to 153 atoms): 629 to 1,511 s each on 16 vCPUs (AMD EPYC, Intel Xeon).", "RPBE single point in our DFT code, with a search for lower electronic states, 4 runs (132 to 153 atoms): 712 to 2,137 s each on 16 vCPUs (AMD EPYC, Intel Xeon).", "rev-vdW-DF2 single points on 3 structures in our DFT code, with a search for lower electronic states (153 atoms): 2,287 s on 16 vCPUs (AMD EPYC).", "optB88-vdW single points on 3 structures in our DFT code, with a search for lower electronic states (153 atoms): 2,090 s on 16 vCPUs (AMD EPYC).", "RPBE single points on 3 structures in our DFT code, with a search for lower electronic states (153 atoms): 3,198 s on 16 vCPUs (AMD EPYC).", "r²SCAN+rVV10 relaxation of a molecule in our DFT code, with the learned potential PET-MAD choosing the steps, 3 runs (3 to 11 atoms): 22 to 40 s each on 8 vCPUs (AMD EPYC, Intel Xeon).", "r²SCAN+rVV10 single point of a molecule in our DFT code, with a search for lower electronic states, 3 runs (3 to 11 atoms): 13 to 40 s each on 8 vCPUs (AMD EPYC).", "rev-vdW-DF2 single point of a molecule in our DFT code, with a search for lower electronic states, 3 runs (3 to 11 atoms): 12 to 53 s each on 8 vCPUs (AMD EPYC, Intel Xeon).", "optB88-vdW single point of a molecule in our DFT code, with a search for lower electronic states, 3 runs (3 to 11 atoms): 12 to 54 s each on 8 vCPUs (AMD EPYC, Intel Xeon).", "RPBE single point of a molecule in our DFT code, with a search for lower electronic states, 3 runs (3 to 11 atoms): 8 to 29 s each on 8 vCPUs (AMD EPYC, Intel Xeon).", "rev-vdW-DF2 single points on 4 structures in our DFT code, with a search for lower electronic states (153 atoms): 3,111 s on 16 vCPUs (AMD EPYC).", "optB88-vdW single points on 4 structures in our DFT code, with a search for lower electronic states (153 atoms): 5,247 s on 16 vCPUs (Intel Xeon).", "RPBE single points on 4 structures in our DFT code, with a search for lower electronic states (153 atoms): 7,791 s on 16 vCPUs (Intel Xeon).", "rev-vdW-DF2 single points on 5 structures in our DFT code, with a search for lower electronic states (153 atoms): 4,419 s on 16 vCPUs (AMD EPYC).", "optB88-vdW single points on 5 structures in our DFT code, with a search for lower electronic states (153 atoms): 13,935 s on 16 vCPUs (Intel Xeon).", "RPBE single points on 5 structures in our DFT code, with a search for lower electronic states (153 atoms): 5,129 s on 16 vCPUs (Intel Xeon).", "r²SCAN+rVV10 relaxation in our DFT code, with the learned potential PET-MAD choosing the steps (153 atoms): 1,960 s on 16 vCPUs (AMD EPYC).", "r²SCAN+rVV10 force constants by finite differences in our DFT code, 61 runs (132 to 153 atoms): 948 to 5,137 s each on 32 vCPUs (AMD EPYC, Intel Xeon).", "r²SCAN+rVV10 force constants by finite differences in our DFT code, 3 runs (21 to 153 atoms): 987 to 7,880 s each on 16 vCPUs (AMD EPYC, Intel Xeon).", "r²SCAN+rVV10 force constants by finite differences in our DFT code, 2 runs (3 to 11 atoms): 44 to 291 s each on 8 vCPUs (AMD EPYC).", "r²SCAN+rVV10 scan of a by-product's bond to the surface in our DFT code, with the learned potential PET-MAD choosing the steps (153 atoms): 1,933 s on 32 vCPUs (AMD EPYC)."]}